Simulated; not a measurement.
{"material": "amorphous Ge₁₅Te₇₀Se₁₅", "family": "selector and phase-change alloys", "design": {"base": "Te", "second": "Ge", "second_percent": 15, "third": "Se", "third_percent": 15, "fourth": null, "fourth_percent": 0}, "nominal_atomic_percent": {"Ge": 15.0, "Se": 15.0, "Te": 70.0}, "method": "One cell of this glass, which learned potentials quenched from the melt and DFT then relaxed. One cell's values scatter about the glass's. The melts were cooled under a load, which was chosen to bring six trial glasses near their measured densities. So fast a quench leaves more disorder than a real glass has, and the composition may really crystallise or unmix. VASP then calculated the cells in r²SCAN+rVV10 at one k-point, without spin. A cell counts as relaxed if no force is over 0.15 eV/Å. A learned potential proposes how the ions follow a strain or a field, and directions in which it slides are pinned. That can leave one cell's modulus a fifth too high. The moduli are Voigt's averages, an upper bound. Neighbours are counted within 0.4 Å of the sum of their covalent radii but not across four-membered rings, and their means are over the atoms. The mean bond length averages each kind of bond's median. The formation energy is from the elements' crystals and molecules, whose runs had their own cutoff and k-meshes, with no correction. The electrons' responses are plain r²SCAN's. The spectrum is of independent electrons on a finer mesh, with the empty bands raised by HSE06's shift. Tauc's line is fitted where α is 100,000 to 400,000 per cm. The index is at 1550 nm, from that spectrum alone. The index leaves out the defects' absorption, below the Tauc gap or under 0.25 eV in r²SCAN. A nearly gapless cell's index can be a fifth from the others'.", "check_against_measurements": {"summary": "Against measurements on chalcogenide films and glasses, this method's mean error, and its root-mean-square error in a change, were: density 3% low and 4% (32 cases, and 1 with no value); Young's modulus 14% low and 20% (32 cases); index 7% high and 11% (18 cases); dielectric constant κ 4% high and 24% (8 cases, and 2 with no value); Tauc gap 22% low and 29% (27 cases). Over amorphous materials of all sorts, they were 1% high and 2% for 50 bond lengths, and 1% high and 13% for 53 coordination numbers. Between like materials the Tauc gap did no better than predicting no change. There were too few cases to judge dielectric constant κ. No formation energy or thermal conductivity was compared.", "properties": {"density": {"bar": "met", "least_change_taken_as_resolved": "10%"}, "Young's modulus": {"bar": "missed, with an error in a change of 20%, against a bar of 13% and 44% for predicting no change", "least_change_taken_as_resolved": "22%"}, "refractive index": {"bar": "missed, with an error in a change of 11%, against a bar of 3.5% and 22% for predicting no change", "least_change_taken_as_resolved": "13%"}, "mean bond length": {"bar": "missed, with an error in a change of 2.7% among films, against a bar of 2% and 22% for predicting no change", "least_change_taken_as_resolved": "4%"}, "mean coordination number": {"bar": "missed, with an error in a change of 13% (15% among films), against a bar of 10% and 69% for predicting no change", "least_change_taken_as_resolved": "17%"}}, "failed": {"Tauc gap, between like materials": "an error in a change of 29%, against a bar of 9% and 24% for predicting no change"}}, "atoms_in_the_cell": {"Ge": 15, "Se": 15, "Te": 70}, "density_g_per_cm3": 5.257, "youngs_modulus_gpa": 17.294, "mean_coordination": 2.34, "mean_bond_length_angstrom": 2.651, "formation_energy_ev_per_atom": 0.034, "refractive_index": 3.988, "tauc_gap_ev": 0.831, "bulk_modulus_gpa": 13.999, "shear_modulus_gpa": 6.682, "hse06_gap_between_levels_at_gamma_ev": 0.483, "failures": ["It gave no response to a field. Its gap in r²SCAN is under 0.25 eV, which is too narrow for a finite field."], "structure_from_the_learned_potential": {"cubic_cell_side_angstrom": 15.1, "positions_angstrom": {"Ge": [[5.139, 7.029, 12.59], [6.427, 3.938, 13.347], [11.259, 12.282, 13.659], [11.937, 2.781, 12.561], [14.078, 11.063, 0.497], [2.643, 9.461, 11.526], [10.455, 10.299, 10.663], [13.247, 12.323, 10.28], [9.531, 4.233, 4.956], [13.319, 7.715, 14.225], [12.517, 7.864, 2.789], [6.494, 9.755, 0.181], [7.608, 12.765, 13.787], [1.039, 5.858, 6.325], [2.806, 7.002, 9.402]], "Se": [[8.527, 2.065, 4.607], [3.101, 6.848, 7.06], [11.89, 11.992, 0.829], [14.275, 9.811, 13.579], [0.961, 8.152, 10.418], [13.069, 13.293, 12.47], [8.129, 11.435, 0.586], [10.334, 10.193, 13.03], [5.79, 14.125, 14.473], [13.517, 5.769, 3.241], [9.611, 14.037, 13.649], [12.748, 10.006, 10.11], [5.214, 2.096, 12.531], [5.164, 5.462, 14.685], [14.464, 6.734, 7.684]], "Te": [[1.453, 5.678, 13.151], [4.047, 6.218, 3.852], [1.185, 6.312, 3.717], [11.618, 1.81, 7.196], [3.439, 1.207, 8.599], [9.988, 5.428, 2.684], [10.698, 1.119, 10.981], [12.054, 0.045, 4.557], [3.067, 8.536, 13.995], [14.171, 13.613, 6.69], [7.274, 0.305, 9.302], [4.309, 12.961, 3.116], [5.713, 4.493, 9.311], [4.532, 9.023, 3.818], [2.48, 10.198, 5.715], [8.044, 9.811, 6.36], [2.964, 2.925, 4.805], [10.644, 7.91, 4.634], [1.801, 11.803, 3.58], [8.048, 5.241, 6.877], [12.218, 1.178, 14.585], [11.291, 7.191, 8.423], [9.032, 13.331, 5.433], [6.053, 11.282, 7.729], [3.19, 4.595, 10.429], [6.497, 13.741, 6.406], [6.657, 11.558, 11.609], [2.897, 14.882, 1.637], [1.264, 14.842, 5.518], [2.15, 12.03, 11.757], [12.57, 6.63, 11.99], [0.636, 12.437, 9.436], [11.614, 13.411, 8.538], [4.948, 1.798, 1.917], [4.152, 10.901, 15.004], [4.711, 8.718, 10.018], [14.59, 9.215, 6.336], [2.733, 3.63, 14.55], [7.651, 1.284, 11.931], [6.544, 7.271, 5.681], [14.014, 3.572, 11.175], [8.425, 3.1, 14.828], [12.031, 4.055, 5.71], [0.879, 3.284, 6.563], [0.676, 13.044, 0.291], [11.182, 8.015, 0.576], [5.019, 2.373, 6.676], [9.111, 8.266, 9.699], [3.14, 13.864, 7.305], [14.581, 9.489, 2.553], [9.332, 12.5, 9.848], [13.968, 14.592, 2.469], [1.876, 0.608, 11.752], [0.998, 1.44, 14.318], [10.167, 1.284, 2.863], [7.011, 8.361, 2.333], [15.04, 6.164, 0.362], [5.292, 13.756, 10.396], [11.759, 9.442, 6.763], [10.654, 4.934, 13.333], [7.574, 5.448, 1.316], [7.389, 5.389, 11.355], [14.631, 1.008, 10.345], [12.823, 3.302, 1.125], [7.317, 8.491, 13.199], [15.072, 2.051, 2.258], [8.091, 11.147, 3.9], [6.834, 14.935, 1.57], [13.728, 11.572, 4.724], [10.021, 3.075, 9.188]]}}, "structure_relaxed_by_dft": {"cubic_cell_side_angstrom": 15.24, "positions_angstrom": {"Ge": [[5.153, 7.168, 12.797], [6.46, 4.081, 13.553], [11.53, 12.403, 13.806], [12.208, 2.915, 12.591], [14.437, 11.07, 0.435], [2.631, 9.642, 11.626], [10.525, 10.473, 10.836], [13.362, 12.425, 10.348], [9.583, 4.176, 4.638], [13.543, 7.817, 14.236], [12.818, 7.947, 2.812], [6.566, 9.92, 0.146], [7.864, 13.067, 14.051], [0.912, 5.886, 6.47], [2.751, 7.152, 9.503]], "Se": [[8.528, 2.13, 3.978], [2.938, 7.026, 7.141], [12.257, 12.044, 0.839], [14.445, 9.937, 13.591], [0.93, 8.262, 10.609], [13.317, 13.38, 12.563], [8.233, 11.577, 0.631], [10.467, 10.36, 13.224], [6.382, 14.725, 14.892], [13.702, 5.788, 3.514], [9.961, 14.199, 14.001], [12.789, 10.116, 10.206], [5.292, 2.18, 12.819], [5.241, 5.629, 14.915], [14.393, 6.729, 7.716]], "Te": [[1.531, 5.597, 13.369], [4.209, 6.16, 3.924], [1.04, 6.167, 3.839], [11.434, 1.631, 7.166], [3.379, 0.834, 8.65], [10.247, 5.568, 2.537], [10.848, 1.103, 11.248], [11.803, 15.198, 3.836], [3.066, 8.833, 14.167], [14.071, 13.873, 6.555], [7.339, 0.457, 9.576], [4.266, 12.804, 3.507], [5.646, 4.414, 9.492], [4.331, 8.903, 3.493], [2.285, 9.871, 5.727], [8.075, 10.136, 6.626], [3.008, 2.823, 5.124], [10.741, 8.098, 4.451], [1.593, 11.948, 3.998], [7.833, 4.868, 6.517], [12.665, 1.288, 14.597], [11.056, 7.404, 8.324], [9.21, 13.819, 5.729], [6.006, 11.617, 7.81], [3.102, 4.733, 10.463], [6.601, 14.08, 6.615], [6.831, 11.917, 11.897], [3.025, 14.832, 2.034], [1.062, 15.074, 5.432], [2.068, 12.199, 11.722], [12.719, 6.772, 12.015], [0.592, 12.6, 9.409], [11.698, 13.47, 8.615], [5.298, 1.28, 2.603], [4.247, 11.119, 15.176], [4.652, 8.857, 10.072], [14.546, 9.282, 6.361], [2.744, 3.529, 14.735], [7.76, 1.418, 12.19], [6.426, 7.002, 5.569], [14.119, 3.642, 10.917], [8.53, 3.343, 14.978], [11.917, 3.953, 5.827], [0.95, 3.332, 6.884], [1.017, 12.896, 0.266], [11.488, 8.127, 0.571], [5.02, 2.333, 6.992], [9.083, 8.496, 9.872], [3.08, 13.903, 6.998], [14.933, 9.499, 2.513], [9.448, 12.746, 10.107], [13.884, 14.56, 2.079], [1.933, 0.741, 11.744], [1.235, 1.215, 14.398], [10.068, 1.354, 2.108], [7.012, 8.586, 2.356], [0.043, 6.398, 0.327], [5.376, 13.993, 10.652], [11.647, 9.655, 6.713], [10.874, 5.064, 13.301], [7.753, 5.758, 1.214], [7.286, 5.514, 11.48], [14.796, 1.036, 10.338], [13.305, 3.227, 1.232], [7.374, 8.625, 13.3], [0.13, 1.744, 2.356], [8.464, 11.558, 4.296], [6.894, 14.305, 2.127], [13.754, 11.661, 4.82], [10.032, 2.818, 9.266]]}}, "run_times": ["melt and quench on a learned NEP in LAMMPS, and an anneal on PET-MAD-S 1.6, 6 runs (100 atoms): 875 to 1,380 s each on 4 vCPUs (AMD EPYC).", "r²SCAN+rVV10 relaxation in VASP, 6 runs (100 atoms): 1,279 to 3,610 s each on 16 vCPUs (AMD EPYC, Intel Xeon).", "a step, with no result, 4 runs: 186 to 21,970 s each on 16 vCPUs (AMD EPYC, Intel Xeon).", "r²SCAN+rVV10 elastic constants in VASP, 6 runs (100 atoms): 1,007 to 2,014 s each on 16 vCPUs (AMD EPYC).", "HSE06 levels in VASP, 4 runs (100 atoms): 196 to 589 s each on 16 vCPUs (AMD EPYC, Intel Xeon).", "r²SCAN optical spectrum in VASP, 4 runs (100 atoms): 750 to 874 s each on 16 vCPUs (AMD EPYC)."]}